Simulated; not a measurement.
{"formula": "Mg2TeS", "space_group": "P3m1", "property": "point defect", "of": {"defect": "Dy on Mg's site", "site": ["Mg", "1a", 0, 0, 0]}, "method": {"name": "r²SCAN+rVV10 supercell at one k-point, searched from several starting structures in PBEsol, corrected for its size, and set against HSE06's band edges, with the 4f electrons of Dy held in the core, as many as Dy³⁺ has", "program": "VASP 6.6.1, with our DFT code for the band edges and the permittivity, and pydefect 0.10.1 for the correction", "known_error": "This sort of defect wasn't checked systematically, but donors' levels deeper than 0.1 eV were 0.4 eV from measured ones on average, and anion vacancies' 0.6 eV; any level at which the 4f shell of Dy gains or loses an electron is missing, and so is any charge that needs one; formation energies were 0.5 eV off for Schottky and Frenkel pairs, nearly all in halides, and a like calculation of neutral oxygen vacancies was 0.8 eV off."}, "notes": ["Charges from +1 to −1 were calculated, in a supercell of 48 atoms whose images lie 11.0 Å apart. There, at one mean-value k-point, away from Γ, VASP relaxed 13 defect structures with PBEsol, and then, with r²SCAN+rVV10, the best at each charge that the defect held. A relaxation stops, often at its first step in the second functional, once it is predicted to gain under 4 meV more in the first or 8 meV in the second, and that gain is counted. One that runs out of steps may have up to 50 meV left. The size correction (after Kumagai and Oba) uses a static permittivity of 7.0 to 7.7 by axis. Of two sites it is on the one that is lowest at a charge of +1, by 0.68 eV in PBEsol. Its other charges were started only there, and on another site its levels may differ.", "The 4f electrons of Dy are held in the core, so any band edge, level or trapping that they would bring is left out.", "Only the nearest neighbours are listed, so longer bonds may be left out.", "The remaining notes are on the crystal's structure and ground state.", "The gap in r²SCAN+rVV10 is typically 20 to 30% too narrow, by our tests.", "With spin–orbit coupling a gap in r²SCAN+rVV10 is usually too narrow, so it needn't be nearer the real one than the gap without."], "caution": "Some of these results are doubtful; see the notes after them.", "values": {"host_band_gap_eV": 2.4, "stable_charges": [1, 0], "further_charges_may_be_stable": true, "transition_levels": [{"charges": "+1/0", "above_valence_band_eV": 2.25, "below_conduction_band_eV": 0.15, "kind": "electron localised at the defect"}], "formation_energy_with_fermi_level_at_valence_band_top_eV": {"+1": -1.13, "0": 1.12, "-1": 4.23}, "formation_energy_with_fermi_level_in_mid_gap_eV": 0.07, "growth_for_these_energies": {"favours_the_defect": "most", "chemical_potentials_from_elements_at_0_K_eV": {"Dy": -1.26, "Mg": 0.0}, "in_equilibrium_with": ["the phases into which the crystal would decompose, in its place", "solid MgS from the Materials Project", "solid DyS from the Materials Project"]}, "unpaired_electrons_outside_4f_shells": {"+1": 0, "0": 1}, "capture_of_a_carrier": {"charge_before": 0, "captures": "hole", "zero_phonon_line_eV": 2.25, "relaxation_energy_eV": 0.49, "mean_phonon_energy_meV": 30, "huang_rhys_factor": 16.5, "classical_barrier_to_nonradiative_capture_eV": 1.58, "emission_peak_if_radiative_eV": 1.76, "emission_width_at_300_K_eV": 0.39}}, "structure": {"cell": {"a": 4.275, "c": 6.96}, "sites": [["Mg", "1a", 0, 0, 0], ["Mg", "1b", "1/3", "2/3", 0.4371], ["Te", "1a", 0, 0, 0.5984], ["S", "1b", "1/3", "2/3", 0.0867]], "relaxed_in": "r²SCAN+rVV10", "starting_structure": "a calculated one from the Open Quantum Materials Database"}, "ground_state": {"method": "r²SCAN+rVV10", "program": "our DFT code", "energy_above_hull_meV_per_atom": 91, "magnetic_order": "none"}, "notes_on_the_results": {"notes": ["Aligned by the mean electrostatic potential, HSE06's valence-band top lies 0.30 eV below r²SCAN+rVV10's, and its conduction-band bottom 0.03 eV above r²SCAN+rVV10's, whose gap is 2.07 eV with the supercell's settings. These values leave out spin–orbit coupling, which narrows the ground state's gap by 0.27 eV. Unless it is said below, a deep level stays put while those edges move, so its depth changes by that edge's shift.", "At the level (+1/0) the electron is localised on a single Dy (one with 3 S and 2 Te neighbours). Its energy is taken from the orbital that it fills, in the distorted cell with that orbital empty, since r²SCAN would spread it out, and moves with the conduction-band bottom from r²SCAN to HSE06. It isn't known whether the defect can turn negative, since no starting structure put a second electron into the first one's distortion.", "At a charge of +1, it has 3 S at 2.69 Å and 2 Te at 3.04 to 3.33 Å, where Mg had 3 S at 2.54 Å and 1 Te at 2.80 Å, and lies 0.5 Å off the site. At a charge of 0 the defect has the localised electron. 76% of its orbital is on one Dy. The Dy's 3 bonds to S, of 2.69 Å, lengthen by between 0.01 and 0.09 Å, and its 2 bonds to Te, of 3.04 to 3.33 Å, lengthen by between 0.04 and 0.10 Å. Farther out, two Mg at 3.72 Å move most, by 0.16 to 0.21 Å inwards.", "At a charge of −1 it or the atoms near it can rearrange, but the best such structure that was found misses being stable by 0.71 eV where it comes nearest: it has 3 S at 2.69 to 2.93 Å and 2 Te at 3.09 to 3.51 Å, where Mg had 3 S at 2.54 Å and 1 Te at 2.80 Å, and lies 0.6 Å off the site.", "These energies put the crystal 91 meV per atom above its competing phases of other formulas, so it is taken as level with them, which narrows the chemical potentials' range or fixes them.", "At a charge of 0 the defect can capture a hole from the valence-band top, which frees 2.25 eV. The atoms then move, by 3.6 amu^½ Å in mass-weighted distance, and give 0.49 eV to phonons, so the emission peaks at 1.76 eV. Of that relaxation, 0.15 eV is the correction for the cell's size, mostly for the ions' polarisation beyond it. The motion and its forces are only those within the cell. By the forces that set off that motion, the phonons' mean energy is 30 meV, and so the Huang–Rhys factor is 16. That makes the band 0.28 eV wide at half its height in the cold, and 0.39 eV at 300 K. The two states' parabolas cross 1.6 eV up, which is the classical barrier to capture without light. Any error in HSE06's gap passes into these energies. Stiff modes rule the phonons' mean energy, so the Huang–Rhys factor is a lower bound. This isn't the light of a transition within Dy's own d or f shells, which wasn't calculated. In our tests in GaN, this method's emission peaks were 0.15 to 0.9 eV too low.", "With the Fermi level less than 1.13 eV above the valence-band top its energy is below zero, so it would form until it had pushed the Fermi level back. No growth is in equilibrium with so unstable a crystal. Its own atoms' chemical potentials are on average 0.09 eV higher than those that are used, and one element's may be many times that, which would shift the formation energies, but not the levels.", "The remaining notes are on the crystal's structure and ground state.", "Another structure of this formula, one from Alexandria in space group I-42d, lies 35 meV per atom below the crystal."]}, "run_times": {"this_property": ["Our DFT code, r²SCAN single point, 2 runs (4 atoms): 9 s (108 k-points) and 10 s (450 k-points) on 4 vCPUs (AMD EPYC).", "Our DFT code, r²SCAN single point with band energies, 2 runs (4 atoms, 108 k-points): 6 s (bands at 3 k-points) and 11 s (bands at 69 k-points) on 4 vCPUs (AMD EPYC).", "Our DFT code, HSE06 single point (4 atoms, 108 k-points): 23 s on 16 vCPUs (Intel Xeon).", "Our DFT code, r²SCAN single point with band energies (4 atoms, 240 k-points, bands at 4 k-points): 4 s on 4 vCPUs (Intel Xeon).", "Our DFT code, r²SCAN DFPT Γ-point phonons, permittivity and Born charges with their ground state (4 atoms, 196 k-points, further k-points of its own for the field's response): 49 s on 4 vCPUs (Intel Xeon).", "pydefect, finite-size charge corrections, 16 runs: 1 to 5 s each on 4 vCPUs (AMD EPYC), summing to 39 s.", "Its runs, timed or not, include those on the perfect crystal, and any on an element, but not those behind its hull of competing phases."]}}